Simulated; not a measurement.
{"formula": "BaZnBe2F8", "space_group": "C2/m", "property": "Bader charges", "method": {"name": "r²SCAN, with Bader's analysis of the density", "program": "our DFT code", "known_error": "In our tests on over 100 crystals, our DFT code's and VASP's mean charges of an element differed by 0.01 e in the median, and by about 0.3 e at most, in perchlorates, where our DFT code's match a calculation with all the electrons."}, "notes": ["A Bader charge is not an oxidation state: in a salt it's usually smaller, and in an alloy it also counts how the atoms share the space.", "Our own script averages the atoms' charges, and gives any maximum of the density on a bond between two like atoms of a non-metal or metalloid to those atoms.", "The remaining notes are on the crystal's structure and ground state.", "The gap of a halide in r²SCAN is typically 25 to 35% too narrow, by our tests."], "values": {"mean_charges_e": {"Ba": 1.77, "Zn": 1.55, "Be": 1.78, "F": -0.86}, "mean_basin_volumes_Å3": {"Ba": 24.8, "Zn": 8.5, "Be": 1.3, "F": 15.2}}, "structure": {"cell": {"a": 8.045, "b": 5.289, "c": 7.637, "beta": 95.6}, "sites": [["Ba", "2a", 0, 0, 0], ["Zn", "2c", 0, 0, 0.5], ["Be", "4i", 0.3761, 0, 0.7107], ["F", "4i", 0.2405, 0, 0.5588], ["F", "4i", 0.3153, 0, 0.8998], ["F", "8j", 0.0138, 0.2587, 0.2992]], "relaxed_in": "r²SCAN", "starting_structure": "a calculated one from the Alexandria database"}, "ground_state": {"method": "r²SCAN", "program": "our DFT code", "energy_above_hull_meV_per_atom": 36, "magnetic_order": "none"}, "notes_on_the_results": {"notes": ["The basins leave out 3% of the cell, where the density is under 0.001 electrons per bohr³."]}, "run_times": {"this_property": ["Our DFT code, r²SCAN single point with Bader charges (12 atoms, 256 k-points): 24 s on 4 vCPUs (Intel Xeon)."]}}